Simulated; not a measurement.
{"material": "amorphous ZrSiO₄", "nominal_atomic_percent": {"O": 66.67, "Si": 16.67, "Zr": 16.67}, "how_its_cells_were_made": "The learned potential PET-MAD-S 1.6 cooled 6 melts of about 102 atoms (starting temperature 4000 to 4100 K) at 88 to 91 K/ps, with its pressure corrected to DFT's, to 45% of their starting temperature, and then to 300 K in a few ps. VASP, in r²SCAN+rVV10 without spin, then relaxed each glass's atoms and volume at 0 K. Springs kept the hot anions from pairing. So fast a quench leaves more disorder than a real glass has, and the composition may really crystallise or unmix.", "cell": "Number 6 of 6. One cell's values scatter about the glass's.", "atoms_in_the_cell": {"O": 68, "Si": 17, "Zr": 17}, "structure": {"method": "A learned potential's quench, last relaxed in r²SCAN+rVV10 by our DFT code.", "cubic_cell_side_angstrom": 11.074, "positions_angstrom": {"O": [[0.02, 2.97, 1.48], [4.13, 3.59, 9.92], [2.55, 5.69, 9.43], [7.41, 0.21, 4.08], [5.83, 6.56, 4.68], [4.44, 0.18, 1.55], [7.24, 4.08, 7.65], [0.17, 10.3, 10.55], [2.95, 2.24, 2.48], [5.47, 3.8, 5.85], [9.52, 8.54, 6.68], [6.93, 10.83, 1.55], [3.6, 10.59, 6.23], [0.39, 1.65, 9.44], [1.97, 5.29, 1.49], [0.68, 9.72, 8.25], [2.26, 4.82, 6.65], [7.05, 7.06, 10.76], [5.69, 8.08, 7.32], [7.92, 2.6, 1.58], [7.2, 10.28, 6.49], [5.15, 8.75, 0.49], [2.82, 7.42, 6.65], [9.59, 5.17, 0.74], [5.23, 4.03, 2.82], [0.25, 6.63, 10.5], [0.62, 6.46, 7.91], [6.48, 4.44, 0.56], [9.15, 0.75, 0.43], [2.99, 2.23, 5.83], [4.79, 8.77, 3.59], [9.63, 3.01, 7.96], [9.38, 0.64, 5.78], [9.33, 7.63, 1.41], [9.39, 9.71, 2.96], [9.28, 2.39, 3.71], [3.33, 9.41, 9.1], [4.57, 6.18, 10.77], [6.11, 1.95, 10.72], [1.08, 0.46, 5.92], [9.38, 10.54, 8.3], [9.22, 7.26, 4.02], [7.16, 8.38, 2.98], [7.82, 6.81, 6.99], [7.66, 5.13, 2.86], [2.78, 4.16, 4.34], [5.65, 6.57, 1.98], [2.36, 10.77, 3.01], [0.3, 9.21, 4.93], [5.44, 2.19, 8.1], [9.45, 8.4, 9.51], [0.67, 3.17, 4.63], [4.21, 0.72, 9.95], [2.51, 1.01, 8.05], [0.96, 8.19, 2.13], [6.77, 9.87, 9.42], [7.26, 1.9, 6.18], [0.59, 6.47, 5.41], [4.94, 1.05, 4.14], [4.93, 5.49, 8.24], [8.18, 3.23, 10.02], [2.05, 0.67, 0.51], [10.95, 5.14, 3.03], [9.34, 4.62, 5.64], [0.74, 2.92, 6.97], [0.45, 4.22, 9.36], [10.85, 0.5, 2.34], [9.02, 5.48, 8.98]], "Si": [[5.59, 7.22, 0.32], [7.76, 0.43, 5.65], [10.41, 9.72, 9.27], [6.28, 2.94, 6.95], [2.56, 0.75, 6.46], [0.15, 2.91, 8.48], [1.63, 6.32, 6.6], [6.28, 4.95, 2.1], [7.21, 3.02, 0.21], [1.89, 3.53, 5.71], [4.86, 2.17, 9.62], [4.07, 5.21, 9.56], [0.96, 5.76, 9.34], [8.79, 8.23, 2.81], [8.53, 4.01, 8.67], [2.93, 0.7, 1.9], [5.82, 7.56, 3.44]], "Zr": [[9.01, 6.7, 10.61], [7.78, 8.94, 7.86], [0.59, 9.83, 3.13], [5.79, 10.58, 10.92], [9.97, 2.79, 5.58], [5.62, 10.58, 3.13], [10.71, 10.22, 6.48], [4.4, 2.92, 4.2], [11.0, 1.24, 0.41], [6.05, 6.12, 6.68], [1.51, 3.81, 2.66], [9.34, 4.08, 2.42], [0.36, 6.46, 1.52], [9.71, 6.68, 5.79], [3.89, 8.93, 7.3], [8.77, 0.64, 2.4], [2.13, 10.91, 9.57]]}}, "density": {"method": "The volume that VASP's r²SCAN+rVV10 gave after the learned potential's quench.", "known_error": "It was 4% from the measured density (root mean square) in 45 oxide glasses and dense films.", "g_per_cm3": 3.81}, "thermal_conductivity": {"method": "Calculated by the harmonic theory of Allen and Feldman, in r²SCAN+rVV10 without spin, by our plane-wave PAW DFT code. That relaxed the cell's atoms again at its volume, to 0.003 eV/Å, and found its force constants by perturbation theory, at 500 eV and Γ. They were interpolated to 4×4×4 wavevectors, with the long-ranged forces of the Born charges. A mode's diffusivity sums its couplings to the others by the heat flux, and we gave that sum's delta function a Gaussian's standard deviation of 1.3 meV, which is four spacings of the lower half of the modes. The modes have Bose–Einstein statistics, and the structure is frozen at every temperature. Anharmonicity, the long free paths of sound waves, any electrons' heat and a film's interfaces are left out.", "known_error": "It usually reads low, and it failed its check on films. For about 55 bulk oxide glasses at room temperature, it gave a median 0.8 of the measured value, and 0.65 to 1.1 for eight in ten. About a quarter of those were measured as diffusivities, which we multiplied by our own heat capacities. For 19 oxide and nitride films the median was 0.8 too, but that range was 0.5 to 1.6, and it predicted the changes between one laboratory's films no better than assuming none. In–Zn and In–Ga–Zn oxides read 0.45 to 0.75, and no oxide of Hf or Zr could be checked. Other temperatures are nearly unchecked, and the cold values can be much lower still, as Si₃N₄'s was at 100 K.", "at_300_k_w_per_m_k": 0.759, "along_x_y_and_z_at_300_k_w_per_m_k": [0.725, 0.816, 0.736], "by_temperature_w_per_m_k": {"100 K": 0.385, "150 K": 0.528, "200 K": 0.629, "250 K": 0.703, "300 K": 0.759, "400 K": 0.834, "500 K": 0.879, "600 K": 0.909}}, "dielectric_response": {"method": "Perturbation theory in r²SCAN+rVV10 by our DFT code, on a shifted 2×2×2 mesh, with the ions' part from the harmonic modes at Γ. One soft mode can dominate that part in a cell.", "known_error": "These weren't themselves checked against measurements. In 356 oxide cells both constants were a median 2% above those of a method in VASP, whose static constant erred by about 25% against measured oxides. That one was 1.6 to 1.8 times too high for five of nine films with much La or Zr, and only 0.4 to 0.6 of the four highest measured constants, those of Nb₂O₅, SrTa₂O₆, LaLuO₃ and a bismuth borate.", "electronic_dielectric_constant": 3.29, "static_dielectric_constant": 10.1, "mean_born_charges_e": {"O": -2.08, "Si": 3.54, "Zr": 4.78}}, "run_times": ["r²SCAN+rVV10 relaxation, perturbation theory with a field and Allen–Feldman sums in our DFT code (102 atoms): 503 s on 16 vCPUs (AMD EPYC)."]}